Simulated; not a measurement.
{"formula": "TiCrMn2", "space_group": "Fm-3m", "property": "Bader charges", "method": {"name": "r²SCAN, with Bader's analysis of the density", "program": "our DFT code", "known_error": "In our tests on over 100 crystals, our DFT code's and VASP's mean charges of an element differed by 0.01 e in the median, and by about 0.3 e at most, in perchlorates, where our DFT code's match a calculation with all the electrons."}, "notes": ["A Bader charge is not an oxidation state: in a salt it's usually smaller, and in an alloy it also counts how the atoms share the space.", "Our own script averages the atoms' charges, and gives any maximum of the density on a bond between two like atoms of a non-metal or metalloid to those atoms.", "Electrons between the atoms, as in an electride, count as an atom's unless the density has a maximum there.", "The remaining notes are on the crystal's structure and ground state.", "r²SCAN puts the magnetic metals Cr, Fe and Co too low in energy beside many of their compounds, so one that has been made can seem unstable, most of all where that element is among its competing phases.", "r²SCAN can give a metal moments that are too large, or that the real one lacks, and can choose the wrong order."], "structure": {"cell": {"a": 6.065}, "sites": [["Ti", "4a", 0, 0, 0], ["Cr", "4b", 0.5, 0.5, 0.5], ["Mn", "8c", 0.25, 0.25, 0.25]], "relaxed_in": "r²SCAN", "starting_structure": "a calculated one from the Alexandria database"}, "values": {"mean_charges_e": {"Ti": 1.03, "Cr": 0.1, "Mn": -0.56}, "mean_basin_volumes_Å3": {"Ti": 10.8, "Cr": 13.8, "Mn": 15.6}}, "ground_state": {"method": "r²SCAN", "program": "our DFT code", "energy_above_hull_meV_per_atom": 42, "magnetic_order": "ferrimagnetic"}, "run_times": {"this_property": ["Our DFT code, r²SCAN single point with Bader charges (4 atoms, 16×16×16 k-mesh, spin-polarised): 50 s on 4 vCPUs (AMD EPYC)."]}}